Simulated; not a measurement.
{"formula": "Cu2GaAlSe4", "space_group": "I-4", "property": "relaxed structure and formation energy", "method": {"name": "r²SCAN", "program": "dft", "known_error": "On compounds other than oxides and halides in our tests, it missed measured formation enthalpies by 0.06 eV per atom and volumes by 1.6% on average. Its competing phases and elements may have used any of our builds. Put on one zero, their energies agreed within 0.13 meV per atom in nine of ten, but about one magnetic run in fifty ended in another state."}, "notes": ["A learned potential took the relaxation's first steps, and DFT finished it. No distortion of lower symmetry was looked for, except any that an order of spins or orbitals brings, so the crystal may be unstable against one.", "The hull is built from a list of measured and predicted phases of these elements, in the same method. Most of those were relaxed by a learned potential and then loosely by DFT, which in a few left the potential's cell as it was.", "In our tests the cohesive energies of 22 transition metals missed by 0.4 eV per atom on average, and a compound carries its elements' errors in proportion.", "A label such as Cu1 counts that element's sites, in the structure's order.", "The formation energy is relative to fcc Cu, α-Ga, fcc Al and trigonal Se.", "Our list of phases has no other structure of this formula, so none was compared.", "The relaxed crystal is itself among the listed phases, one from the Materials Project.", "r²SCAN puts Cu's and Ag's filled d levels too high, so such a compound's gap is typically 0.6 to 1.1 eV too narrow, and can close."], "values": {"formation_energy_eV_per_atom": -0.663, "energy_above_hull_meV_per_atom": 1, "cohesive_energy_eV_per_atom": 3.7, "band_gap_eV": 0.98, "gap_is_direct": true, "least_direct_gap_eV": 0.98, "density_g_per_cm3": 5.16, "volume_Å3_per_atom": 21.71, "magnetic_order": "none", "dimensions_of_bonding": 3, "is_polar": false, "nearest_neighbours_Å": {"Al–Se": 2.41, "Cu–Se": 2.41, "Ga–Se": 2.43}, "neighbours": {"Cu1": "4 Se at 2.41 Å [CuSe₄ tetrahedron]", "Cu2": "4 Se at 2.41 Å [CuSe₄ tetrahedron]", "Ga": "4 Se at 2.43 Å [GaSe₄ tetrahedron]", "Al": "4 Se at 2.41 Å [AlSe₄ tetrahedron]", "Se": "1 Al at 2.41 Å, 2 Cu at 2.41 Å and 1 Ga at 2.43 Å"}, "shortest_distances_of_other_pairs_Å": {"Cu–Cu": 3.94, "Cu–Ga": 3.94, "Cu–Al": 3.94, "Ga–Al": 3.94}, "lowest_mixture_of_other_formulas": [{"formula": "CuAlSe2", "space_group": "I-42d", "share_of_atoms": 0.5, "formation_energy_eV_per_atom": -0.753, "structure_is_from": "the Materials Project"}, {"formula": "CuGaSe2", "space_group": "I-42d", "share_of_atoms": 0.5, "formation_energy_eV_per_atom": -0.575, "structure_is_from": "the Materials Project"}], "energy_above_that_mixture_meV_per_atom": 1}, "measured": ["Measured on CuAl0.5Ga0.5Se2 (alloy): band gap 2.21 eV (single crystal, 10 K, from A exciton series, wavelength-modulated reflectivity)."], "structure": {"cell": {"a": 5.603, "c": 11.068}, "sites": [["Cu", "2a", 0, 0, 0], ["Cu", "2c", 0, 0.5, 0.25], ["Ga", "2b", 0, 0, 0.5], ["Al", "2d", 0, 0.5, 0.75], ["Se", "8g", 0.2483, 0.2494, 0.8741]], "relaxed_in": "r²SCAN", "before_relaxation": {"source": "a calculated one from the Materials Project", "space_group": "I-4", "cell": {"a": 5.654, "c": 11.169}, "sites": [["Cu", "2a", 0, 0, 0], ["Cu", "2c", 0, 0.5, 0.25], ["Ga", "2b", 0, 0, 0.5], ["Al", "2d", 0, 0.5, 0.75], ["Se", "8g", 0.2473, 0.2476, 0.8737]]}}, "notes_on_the_results": {"notes": ["Through its 4 Se, each Cu shares corners with 4 Cu (Cu–Se–Cu 109°), 4 Ga and 4 Al. Through its 4 Se, Ga shares corners with 8 Cu and 4 Al. Through its 4 Se, Al shares corners with 8 Cu and 4 Ga.", "No moments survive from a start with parallel spins.", "The band gap is direct, at Γ."]}, "run_times": {"relaxation_and_ground_state": ["r²SCAN single point, 3 runs (8 atoms): from 8 s (4×4×4 k-mesh, spin-polarised) to 26 s (256 k-points) on 4 vCPUs (AMD EPYC), summing to 42 s.", "r²SCAN relaxation (8 atoms, 5×5×5 k-mesh, 4 steps): 9 s on 4 vCPUs (AMD EPYC).", "r²SCAN single point with band energies, 2 runs (8 atoms, 128 k-points): 6 s (bands at 3 k-points) and 14 s (bands at 126 k-points) on 4 vCPUs (AMD EPYC).", "Together these used 4.7 vCPU-minutes."]}}